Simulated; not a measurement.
{"formula": "Sc6PdSn2", "space_group": "P-62m", "property": "relaxed structure and formation energy", "method": {"name": "r²SCAN", "program": "dft", "known_error": "On alloys and other crystals with few anions or none in our tests, it missed measured formation enthalpies by 0.05 eV per atom and volumes by 1.5% on average. Its competing phases and elements may have used any of our builds. Put on one zero, their energies agreed within 0.13 meV per atom in nine of ten, but about one magnetic run in fifty ended in another state."}, "notes": ["A learned potential took the relaxation's first steps, and DFT finished it. No distortion of lower symmetry was looked for, except any that an order of spins or orbitals brings, so the crystal may be unstable against one.", "The values with spin–orbit coupling rest on a further run, with no atom moved and the spins started along c. All the others leave it out.", "The hull is built from a list of measured and predicted phases of these elements, in the same method. Most of those were relaxed by a learned potential and then loosely by DFT, which in a few left the potential's cell as it was.", "In our tests the cohesive energies of 22 transition metals missed by 0.4 eV per atom on average, and a compound carries its elements' errors in proportion.", "The states at the Fermi level are averaged over about 0.1 eV.", "A label such as Sc1 counts that element's sites, in the structure's order.", "The formation energy is relative to hcp Sc (ferromagnetic in r²SCAN, unlike the real metal; the moments lower that metal by about 40 meV per Sc atom), fcc Pd (ferromagnetic in r²SCAN, unlike the real metal; the moments lower that metal by about 10 meV per Pd atom) and grey Sn.", "Our list of phases has no other structure of this formula, so none was compared.", "r²SCAN puts grey tin, the reference for Sn, about 0.1 eV per atom too far below white tin, the metal (against the real difference in Mehl et al., arXiv:2010.07168). So a metal's formation energy can be about 0.1 eV too high for each Sn atom, as our fit to measured intermetallics also finds, with a wide scatter. That changes its energy above the hull only where elemental Sn is a competing phase.", "r²SCAN can give a metal moments that are too large, or that the real one lacks, and can choose the wrong order."], "structure": {"cell": {"a": 8.015, "c": 3.667}, "sites": [["Sc", "3f", 0.3974, 0, 0], ["Sc", "3g", 0.7518, 0, 0.5], ["Pd", "1a", 0, 0, 0], ["Sn", "2d", "1/3", "2/3", 0.5]], "relaxed_in": "r²SCAN", "before_relaxation": {"source": "a calculated one from the Alexandria database", "space_group": "P-62m", "cell": {"a": 8.045, "c": 3.636}, "sites": [["Sc", "3f", 0.3918, 0, 0], ["Sc", "3g", 0.7479, 0, 0.5], ["Pd", "1a", 0, 0, 0], ["Sn", "2d", "1/3", "2/3", 0.5]]}}, "values": {"formation_energy_eV_per_atom": -0.638, "energy_above_hull_meV_per_atom": 31, "cohesive_energy_eV_per_atom": 4.5, "band_gap_eV": 0.0, "states_at_fermi_level_per_eV_per_atom": 0.68, "unenhanced_sommerfeld_coefficient_mJ_per_K2_per_mol_of_atoms": 1.61, "density_g_per_cm3": 4.99, "volume_Å3_per_atom": 22.67, "magnetic_order": "ferromagnetic", "kind_of_order_is_decided_in_this_method": true, "net_moment_μB_per_formula_unit": 3.99, "formation_energy_with_spin_orbit_eV_per_atom": -0.638, "band_gap_with_spin_orbit_eV": 0.0, "states_at_fermi_level_with_spin_orbit_per_eV_per_atom": 0.69, "dimensions_of_bonding": 3, "is_polar": false, "nearest_neighbours_Å": {"Sc–Pd": 2.71, "Sc–Sn": 3.06}, "neighbours": {"Sc1": "4 Sn at 3.06 Å, 1 Pd at 3.19 Å and 8 Sc (4 at 3.34, 2 at 3.38 and 2 at 3.67 Å)", "Sc2": "2 Pd at 2.71 Å (85° apart), 2 Sn at 3.07 Å and 10 Sc at 3.34 to 3.67 Å", "Pd": "9 Sc (6 at 2.71 and 3 at 3.19 Å)", "Sn": "9 Sc (6 at 3.06 and 3 at 3.07 Å) and 2 Sn at 3.67 Å"}, "shortest_distances_of_other_pairs_Å": {"Pd–Pd": 3.67}, "lowest_mixture_of_other_formulas": [{"formula": "Sc5Sn3", "space_group": "P6_3/mcm", "share_of_atoms": 0.444, "formation_energy_eV_per_atom": -0.753, "structure_is_from": "the Materials Project"}, {"formula": "Sc2Pd", "space_group": "Fd-3m", "share_of_atoms": 0.333, "formation_energy_eV_per_atom": -0.662, "structure_is_from": "the Materials Project"}, {"formula": "Sc3Sn", "space_group": "P6_3/mmc", "share_of_atoms": 0.222, "formation_energy_eV_per_atom": -0.509, "structure_is_from": "the Materials Project"}], "energy_above_that_mixture_meV_per_atom": 31}, "run_times": {"relaxation_and_ground_state": ["The learned potential PET-MAD, first guess at the structure, which DFT may not use (9 atoms): 11 s on 4 vCPUs (Intel Xeon).", "r²SCAN single point, 9 runs (9 atoms): from 13 s (275 k-points, light settings) to 69 s (504 k-points, spin-polarised) on 4 vCPUs (AMD EPYC), summing to 5.6 min.", "r²SCAN single point, 4 runs (18 atoms, spin-polarised): from 63 s (198 k-points, light settings) to 85 s (252 k-points) on 16 vCPUs (AMD EPYC), summing to 5.0 min.", "r²SCAN relaxation, 3 runs (spin-polarised): from 21 s (9 atoms, 275 k-points, 6 steps) to 81 s (18 atoms, 96 k-points, 5 steps) on 16 vCPUs (AMD EPYC), summing to 2.4 min.", "r²SCAN single point (9 atoms, 275 k-points, spin-polarised, light settings): 3.6 min on 4 vCPUs (AMD EPYC).", "r²SCAN single point, 2 runs (18 atoms, 150 k-points, spin-polarised, light settings): 80 s to 6.5 min each on 16 vCPUs (AMD EPYC).", "r²SCAN single point with band energies (9 atoms, 504 k-points, bands at 108 k-points, spin-polarised): 26 s on 16 vCPUs (AMD EPYC).", "r²SCAN single point with density of states (9 atoms, 128 k-points, 1,024-point k-mesh for the density of states, spin-polarised): 20 s on 16 vCPUs (AMD EPYC).", "r²SCAN+SOC single point with density of states (9 atoms, 128 k-points, 1,024-point k-mesh for the density of states): 41 s on 16 vCPUs (AMD EPYC).", "Together these used 5.1 vCPU-hours."]}}